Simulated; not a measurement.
{"formula": "FeBr2", "space_group": "P-3m1", "property": "the electronic and static permittivities, Born charges and optical vibrations at Γ", "method": {"name": "the dielectric response, starting from the crystal as relaxed in r²SCAN+D3", "program": "our DFT code", "run_in": "PBEsol+U", "as_run": ["Perturbation theory here doesn't take r²SCAN+D3 with spin, so the crystal was relaxed again in PBEsol+U, with a U of 3.5 eV on Fe. Its cell is then 5.5% larger, and its gap on the k-mesh is 2.47 eV."], "in_general": "Perturbation theory gives the electronic permittivity and Born charges, without dispersion corrections. Where it can't take the ground state's functional, the crystal is relaxed in another. Harmonic vibrations give the ions' part. Against measurements, r²SCAN's electronic permittivity was typically 5% off (HSE06's 2%), at worst 31% high or 66% low, and the top frequency 3%. Across 120 crystals, r²SCAN's static permittivity was typically 4% off below 20, and 21% above. Our DFT code gives the electrons' response and force constants. A repeat uses VASP. Our own scripts take slopes where VASP gives only forces or Berry phases, impose symmetry and sum rules, find the modes, and apply Gonze and Lee's formulas.", "caveats": ["In our tests on other crystals, without a U, PBEsol's electronic permittivity was typically 10% above measurement, and more at narrow gaps."]}, "notes": ["Our DFT code calculated the response to a field and the vibrations at Γ by perturbation theory in PBEsol+U, for the relaxed crystal, in its magnetic order and averaged over that order's domains."], "caution": "Some of these results are doubtful; see the notes after them.", "structure": {"cell": {"a": 3.738, "c": 6.203}, "sites": [["Fe", "1a", 0, 0, 0], ["Br", "2d", "1/3", "2/3", 0.2385]], "relaxed_in": "r²SCAN+D3", "starting_structure": "a measured one from the Crystallography Open Database"}, "values": {"electronic_permittivity": 4.17, "static_permittivity": 6.9, "refractive_index": 2.043, "birefringence": 0.32, "lowest_optical_vibration_at_Γ_in_cm⁻¹": 91, "highest_vibration_at_Γ_without_the_longitudinal_shift_in_cm⁻¹": 215, "highest_vibration_at_Γ_with_the_longitudinal_shift_in_cm⁻¹": 229}, "notes_on_the_results": {"notes": ["Perturbation theory here doesn't take r²SCAN+D3 with spin, so the crystal was relaxed again in PBEsol+U, with a U of 3.5 eV on Fe. Its cell is then 5.5% larger, and its gap on the k-mesh is 2.47 eV. In our tests on other crystals, without a U, PBEsol's electronic permittivity was typically 10% above measurement, and more at narrow gaps.", "Electronic permittivity ε∞, with the ions held: 4.60 in the plane of a and b and 3.33 along c, with a mean of 4.17. Well below the gap and above the vibrations, the mean gives a refractive index of 2.043, and the birefringence is 0.320, with the lower index for a field along c.", "Born charges in e, as means over directions: Fe +2.08 (principal values +1.17, +2.53 and +2.53), Br −1.04 (principal values −1.27, −1.27 and −0.59).", "Static permittivity, with the ions free and the cell held: 8.52 in the plane of a and b and 3.77 along c, with a mean of 6.94. Of the 2.76 that the ions add to the mean, 2.62 comes from the vibration at 157 cm⁻¹ (kinetic energy 74% Fe and 26% Br). The polar vibrations' mean frequency, weighted by what each adds and taken over inverse squares, is 159 cm⁻¹.", "Optical vibrations at Γ, without the longitudinal shift, in cm⁻¹: 91 (×2), 148, 157* (×2), 215*. Those marked * are infrared-active. The lowest one's kinetic energy is 100% Br, and the highest one's 74% Fe and 26% Br. With the field that a long polar wave brings, the highest frequency in any direction is 229 cm⁻¹."], "on_the_method": {"caveats": ["D3's coefficients change steeply with this crystal's size, which may have given it a false cell, energy, modulus or magnetic order."]}}, "run_times": {"this_calculation": ["Our DFT code, PBEsol+U single point, 4 runs (12 atoms, spin-polarised): from 4 s (18 k-points, light settings) to 9 s (30 k-points) on 4 vCPUs (AMD EPYC), summing to 25 s.", "Our DFT code, PBEsol+U search for the lowest filling of the orbitals, 2 runs (12 atoms, 9 k-points, spin-polarised, light settings): 3 to 15 s each on 4 vCPUs (AMD EPYC).", "Our DFT code, PBEsol+U relaxation (12 atoms, 30 k-points, spin-polarised, 12 steps): 61 s on 4 vCPUs (AMD EPYC).", "Our DFT code, PBEsol+U relaxation (12 atoms, 120 k-points, spin-polarised, 2 steps): 11 s on 16 vCPUs (AMD EPYC).", "Our DFT code, PBEsol+U single point with band energies, 2 runs (12 atoms, 120 k-points, spin-polarised): 7 s (bands at 20 k-points) and 20 s (bands at 78 k-points) on 16 vCPUs (AMD EPYC).", "Our DFT code, PBEsol+U DFPT Γ-point phonons, permittivity and Born charges with their ground state (12 atoms, 48 k-points, 64-point k-mesh for the field's response in a reduced basis, spin-polarised): 8.8 min on 16 vCPUs (AMD EPYC).", "Together these used 2.6 vCPU-hours."]}}